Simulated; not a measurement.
{"formula": "Y2Co2B2C", "space_group": "C2/m", "property": "electric field gradients and quadrupole couplings", "method": {"name": "r²SCAN", "program": "dft", "known_error": "In our tests on 74 crystals, 83 quadrupole couplings of various elements lay typically 10% from the measured ones, and within 25% four times in five, though small ones can be far off."}, "notes": ["The gradients are for atoms at rest. Vzz is the tensor's principal value of largest size. A coupling is the size of eQVzz/h, for the isotope's tabulated quadrupole moment Q (Stone, IAEA, INDC(NDS)-0833, 2021).", "The remaining notes are on the crystal's structure and ground state.", "r²SCAN puts the magnetic metals Cr, Fe and Co too low in energy beside many of their compounds, so one that has been made can seem unstable, most of all where that element is among its competing phases."], "caution": "Some of these results are doubtful; see the notes after them.", "values": {"sites": {"Y": {"Vzz_1e21_V_per_m2": 4.61, "asymmetry": 0.35}, "Co": {"Vzz_1e21_V_per_m2": -1.83, "asymmetry": 0.17, "isotope": "59Co", "quadrupole_coupling_size_MHz": 18.6, "highest_NQR_line_MHz": 3.98}, "B": {"Vzz_1e21_V_per_m2": 1.08, "asymmetry": 0.72, "Vzz_axis": "at 66° to its shortest bond (to Co)", "isotope": "11B", "quadrupole_coupling_size_MHz": 1.06, "highest_NQR_line_MHz": 0.575}, "C": {"Vzz_1e21_V_per_m2": -2.07, "asymmetry": 0.33}}}, "structure": {"cell": {"a": 10.093, "b": 3.541, "c": 6.314, "beta": 125.78}, "sites": [["Y", "4i", 0.438, 0, 0.6824], ["Co", "4i", 0.2033, 0, 0.0897], ["B", "4i", 0.1923, 0, 0.7597], ["C", "2a", 0, 0, 0]], "relaxed_in": "r²SCAN", "starting_structure": "a calculated one from the Alexandria database"}, "ground_state": {"method": "r²SCAN", "program": "dft", "energy_above_hull_meV_per_atom": 76, "magnetic_order": "none"}, "notes_on_the_results": {"notes": ["By Löwdin's projections, B's p orbital along the axis of Vzz holds 0.77 electrons, and the two across it 0.93 each on average. These counts move charge from anions to cations, so they compare only between sites with like neighbours, and to about 0.03 electron. In our tests an imbalance of under 0.2 electron followed the gradient poorly.", "At Y, Co and C, a coarser mesh of k-points may change the gradient by up to a quarter, or by 0.04 × 10²¹ V/m² where it is small."]}, "run_times": {"this_property": ["r²SCAN single point with electric field gradients, 2 runs (7 atoms): 12 s (2,160 k-points) and 19 s (4,224 k-points) on 16 vCPUs (AMD EPYC).", "r²SCAN single point (7 atoms, 1,080 k-points): 11 s on 16 vCPUs (Intel Xeon).", "Together these used 11 vCPU-minutes."]}}